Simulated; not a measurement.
{"material": "amorphous As₂₂Ge₅Se₅₁S₂₂", "family": "infrared chalcogenide glasses", "design": {"base": "Se", "second": "Ge", "second_percent": 5, "third": "S", "third_percent": 22, "fourth": "As", "fourth_percent": 22}, "nominal_atomic_percent": {"As": 22.0, "Ge": 5.0, "S": 22.0, "Se": 51.0}, "method": "One cell of this glass, which learned potentials quenched from the melt and DFT then relaxed. One cell's values scatter about the glass's. The melts were cooled under a load, which was chosen to bring six trial glasses near their measured densities. So fast a quench leaves more disorder than a real glass has, and the composition may really crystallise or unmix. The cells were relaxed in r²SCAN+rVV10 at one k-point, without spin, first by VASP and then more tightly by our DFT code, which moved this cell's atoms by up to 1.29 Å. The density, the neighbours, the spectrum and HSE06's levels are our DFT code's, of the cells as it left them. The moduli, the formation energy and any dielectric constant are VASP's, of the cells as VASP had left them. A cell counts as relaxed if no force is over 0.15 eV/Å. A learned potential proposes how the ions follow a strain or a field, and directions in which it slides are pinned. That can leave one cell's modulus a fifth too high. The moduli are Voigt's averages, an upper bound. Neighbours are counted within 0.4 Å of the sum of their covalent radii but not across four-membered rings, and their means are over the atoms. The mean bond length averages each kind of bond's median. The formation energy is from the elements' crystals and molecules, whose runs had their own cutoff and k-meshes, with no correction. The electrons' responses are plain r²SCAN's. The spectrum is our DFT code's, of independent electrons on a 2×2×2 mesh, with the empty bands raised by HSE06's shift. Tauc's line is fitted where α is 100,000 to 400,000 per cm. The index is at 1550 nm, from that spectrum alone. The index leaves out the defects' absorption, below the Tauc gap or under 0.25 eV in r²SCAN. From that cut up to the foot of the range of Tauc's fit, or to 0.2 eV above the cut if that is higher, ε₂ is capped by a curve of Tauc's form, (1 − cut/E)², which is scaled to meet the spectrum there, so that ε₂ falls to zero with no step. That shape is a choice. The cut, and the share of ε₂ that the cap keeps, are the whole glass's. A nearly gapless cell's index can be a fifth from the others'. In plain r²SCAN this cell's gap is 0.70 eV at Γ, but 0.64 eV on the spectrum's mesh, so a gap at Γ overstates its band gap.", "check_against_measurements": {"summary": "Against measurements on chalcogenide films and glasses, this method's mean error, and its root-mean-square error in a change, were: density 3% low and 4% (32 cases, and 1 with no value); Young's modulus 14% low and 20% (32 cases); index 7% high and 11% (18 cases); dielectric constant κ 4% high and 24% (8 cases, and 2 with no value); Tauc gap 22% low and 29% (27 cases). Over amorphous materials of all sorts, they were 1% high and 2% for 50 bond lengths, and 1% high and 13% for 53 coordination numbers. Between like materials the Tauc gap did no better than predicting no change. There were too few cases to judge dielectric constant κ. No formation energy or thermal conductivity was compared. The check didn't have the cap on the spectrum, or our DFT code's relaxation, spectra and levels, so the errors with those are untested.", "properties": {"density": {"bar": "met", "least_change_taken_as_resolved": "10%"}, "Young's modulus": {"bar": "missed, with an error in a change of 20%, against a bar of 13% and 44% for predicting no change", "least_change_taken_as_resolved": "22%"}, "refractive index": {"bar": "missed, with an error in a change of 11%, against a bar of 3.5% and 22% for predicting no change", "least_change_taken_as_resolved": "13%"}, "mean bond length": {"bar": "missed, with an error in a change of 2.7% among films, against a bar of 2% and 22% for predicting no change", "least_change_taken_as_resolved": "4%"}, "mean coordination number": {"bar": "missed, with an error in a change of 13% (15% among films), against a bar of 10% and 69% for predicting no change", "least_change_taken_as_resolved": "17%"}}, "failed": {"Tauc gap, between like materials": "an error in a change of 29%, against a bar of 9% and 24% for predicting no change"}}, "atoms_in_the_cell": {"As": 22, "Ge": 5, "S": 22, "Se": 51}, "density_g_per_cm3": 3.806, "youngs_modulus_gpa": null, "mean_coordination": 2.36, "mean_bond_length_angstrom": 2.347, "formation_energy_ev_per_atom": -0.015, "refractive_index": 2.558, "tauc_gap_ev": 1.738, "bulk_modulus_gpa": null, "shear_modulus_gpa": null, "hse06_gap_between_levels_at_gamma_ev": 1.124, "failures": ["It gave no response to a field. As VASP had left it, its gap in r²SCAN is under 0.25 eV, which is too narrow for a finite field."], "structure_from_the_learned_potential": {"cubic_cell_side_angstrom": 14.171, "positions_angstrom": {"As": [[1.227, 3.414, 5.157], [9.577, 11.142, 14.17], [13.193, 7.594, 9.491], [13.298, 1.302, 7.211], [13.113, 4.696, 12.333], [2.408, 7.842, 11.782], [3.058, 13.858, 10.399], [0.936, 1.851, 0.982], [8.744, 11.71, 10.695], [0.367, 10.321, 8.12], [10.654, 14.119, 9.359], [5.675, 0.725, 4.941], [11.714, 1.863, 13.432], [9.654, 2.82, 3.667], [0.682, 6.48, 3.703], [0.495, 10.989, 0.96], [7.398, 2.634, 7.087], [2.447, 13.934, 6.235], [10.781, 11.588, 3.571], [11.501, 7.574, 12.555], [4.3, 11.67, 3.425], [12.532, 8.928, 2.238]], "Ge": [[8.146, 8.879, 11.816], [7.181, 3.719, 2.162], [9.284, 0.02, 12.621], [3.925, 1.12, 13.59], [0.624, 4.37, 8.212]], "S": [[14.154, 10.292, 3.074], [7.953, 1.692, 2.675], [3.59, 1.545, 5.365], [5.99, 3.844, 0.262], [0.301, 0.281, 5.556], [9.118, 10.294, 2.179], [13.496, 8.223, 11.701], [4.628, 0.864, 9.228], [9.425, 12.322, 8.635], [2.675, 2.457, 12.257], [4.599, 9.463, 5.794], [8.751, 8.163, 5.1], [10.292, 8.952, 11.189], [11.184, 5.598, 11.471], [7.581, 13.582, 11.315], [7.147, 3.838, 8.987], [0.951, 8.152, 8.464], [3.452, 11.451, 1.399], [9.12, 13.282, 0.518], [12.671, 9.961, 0.232], [1.541, 3.454, 13.641], [3.032, 1.159, 1.451]], "Se": [[11.554, 0.179, 4.704], [4.093, 13.217, 12.498], [1.578, 4.371, 2.973], [13.758, 6.925, 1.62], [5.864, 4.539, 3.989], [8.159, 8.786, 7.16], [9.709, 2.522, 7.358], [0.222, 0.124, 13.629], [9.194, 8.104, 1.643], [3.387, 11.672, 9.499], [12.607, 4.817, 7.38], [2.676, 9.231, 4.804], [5.64, 12.92, 6.368], [12.974, 4.067, 5.175], [1.203, 11.131, 10.25], [7.406, 10.43, 13.491], [9.404, 0.156, 5.6], [11.219, 10.452, 5.714], [5.556, 13.679, 2.883], [6.198, 1.79, 13.645], [13.677, 13.15, 1.392], [6.501, 7.162, 7.615], [6.257, 13.741, 8.492], [12.788, 2.538, 11.373], [2.994, 9.939, 12.794], [2.109, 5.182, 6.518], [4.961, 4.404, 8.815], [7.702, 4.474, 5.456], [5.966, 7.311, 13.882], [12.343, 8.466, 5.419], [2.606, 6.705, 13.853], [9.365, 4.639, 2.081], [9.365, 2.336, 12.84], [4.699, 7.478, 10.922], [4.561, 8.463, 7.803], [7.005, 7.341, 1.883], [7.774, 6.655, 12.55], [10.458, 6.86, 5.255], [11.551, 1.492, 2.707], [2.195, 12.532, 4.302], [11.307, 13.346, 11.621], [4.575, 5.119, 10.979], [7.092, 10.037, 9.988], [2.978, 7.288, 3.462], [12.349, 9.988, 8.93], [3.175, 8.909, 0.794], [1.012, 2.033, 8.542], [8.655, 12.358, 4.263], [0.761, 5.448, 10.234], [12.301, 3.855, 0.445], [12.687, 13.391, 8.293]]}}, "structure_relaxed_by_dft": {"cubic_cell_side_angstrom": 14.33, "positions_angstrom": {"As": [[0.979, 3.564, 5.315], [9.614, 11.081, 14.254], [13.378, 7.685, 9.846], [13.479, 1.007, 7.326], [13.278, 4.622, 12.066], [2.61, 7.754, 12.413], [3.303, 14.138, 10.477], [1.327, 1.915, 1.032], [9.074, 11.754, 10.753], [0.767, 10.136, 8.498], [11.211, 14.031, 9.5], [5.516, 0.574, 4.882], [12.021, 1.737, 13.521], [9.96, 2.795, 3.583], [0.408, 6.723, 3.797], [0.105, 11.432, 1.201], [7.112, 2.865, 7.063], [2.109, 13.751, 5.593], [10.835, 12.168, 4.227], [11.472, 7.347, 12.677], [4.125, 11.795, 3.374], [12.498, 9.153, 2.336]], "Ge": [[8.343, 8.919, 11.769], [7.428, 3.609, 2.086], [9.532, 14.211, 12.73], [4.245, 1.263, 13.619], [0.346, 4.235, 8.376]], "S": [[13.896, 10.667, 3.276], [8.274, 1.602, 2.559], [3.367, 1.281, 5.121], [6.456, 3.838, 0.06], [0.021, 0.274, 5.336], [9.185, 10.296, 2.043], [13.575, 7.953, 12.124], [4.855, 0.972, 9.286], [9.964, 12.277, 8.754], [2.871, 2.557, 12.359], [4.193, 9.944, 6.031], [8.954, 8.464, 4.987], [10.553, 8.96, 11.351], [11.325, 5.491, 11.301], [7.937, 13.694, 11.26], [7.022, 4.204, 8.899], [1.183, 8.017, 9.157], [4.132, 11.128, 1.193], [9.227, 13.264, 0.422], [12.736, 10.233, 0.303], [1.745, 3.52, 13.791], [3.484, 1.348, 1.356]], "Se": [[10.984, 0.005, 5.371], [4.309, 13.476, 12.578], [1.241, 4.586, 3.146], [14.094, 7.422, 1.599], [5.886, 4.357, 3.772], [8.355, 9.015, 7.086], [9.313, 2.21, 7.521], [0.522, 0.156, 13.904], [9.307, 8.166, 1.446], [3.764, 11.976, 9.526], [12.429, 4.497, 7.733], [2.21, 9.437, 5.311], [5.51, 13.021, 6.45], [12.818, 3.821, 5.483], [1.77, 11.229, 10.543], [7.473, 10.458, 13.363], [8.711, 14.281, 6.034], [11.491, 10.675, 6.195], [5.703, 13.532, 2.876], [6.54, 1.78, 13.595], [13.361, 13.582, 1.138], [6.525, 7.531, 7.497], [6.395, 13.964, 8.424], [13.034, 2.375, 11.401], [2.224, 10.128, 12.85], [1.657, 5.385, 6.75], [4.822, 4.767, 8.82], [7.548, 4.628, 5.403], [6.168, 7.269, 13.775], [12.5, 8.746, 5.453], [3.362, 7.443, 0.453], [9.49, 4.752, 2.269], [9.683, 2.203, 13.03], [4.658, 7.809, 11.148], [4.674, 8.911, 7.949], [7.197, 7.191, 1.624], [7.942, 6.668, 12.328], [10.619, 7.116, 5.175], [12.1, 2.113, 2.521], [2.0, 12.979, 3.297], [11.62, 13.358, 11.828], [4.522, 5.396, 11.01], [7.47, 10.137, 9.88], [2.688, 7.515, 3.984], [12.909, 10.066, 9.326], [2.527, 9.551, 1.149], [1.116, 1.981, 8.34], [8.521, 12.252, 4.475], [0.745, 5.213, 10.481], [12.578, 3.549, 0.712], [13.413, 13.352, 8.713]]}}, "structure_as_vasp_had_left_it": {"cubic_cell_side_angstrom": 14.212, "positions_angstrom": {"As": [[1.297, 3.425, 5.233], [9.55, 11.209, 0.018], [13.216, 7.516, 9.594], [13.401, 1.234, 7.251], [13.11, 4.701, 12.38], [2.434, 7.897, 11.741], [3.075, 13.886, 10.404], [0.932, 1.815, 1.008], [8.814, 11.72, 10.687], [0.332, 10.254, 8.18], [10.769, 14.095, 9.336], [5.749, 0.458, 5.023], [11.716, 1.856, 13.388], [9.655, 2.952, 3.586], [0.792, 6.458, 3.701], [0.258, 11.12, 0.956], [7.352, 2.82, 7.021], [2.454, 13.871, 6.105], [10.651, 11.78, 3.732], [11.572, 7.61, 12.685], [4.332, 11.661, 3.354], [12.54, 8.901, 2.357]], "Ge": [[8.195, 8.902, 11.965], [7.11, 3.729, 2.108], [9.258, 0.037, 12.605], [3.929, 1.112, 13.626], [0.668, 4.363, 8.27]], "S": [[14.12, 10.342, 3.105], [7.933, 1.734, 2.672], [3.711, 1.428, 5.324], [5.965, 3.826, 0.165], [0.326, 0.286, 5.51], [9.077, 10.445, 2.198], [13.541, 8.281, 11.761], [4.648, 0.773, 9.163], [9.477, 12.313, 8.615], [2.602, 2.391, 12.312], [4.608, 9.443, 5.78], [8.865, 8.188, 5.163], [10.355, 9.053, 11.397], [11.203, 5.683, 11.537], [7.593, 13.581, 11.28], [7.2, 4.015, 8.94], [0.926, 8.087, 8.564], [3.667, 11.554, 1.239], [9.1, 13.366, 0.482], [12.66, 9.923, 0.275], [1.554, 3.435, 13.723], [3.042, 1.106, 1.445]], "Se": [[11.572, 0.356, 4.673], [4.128, 13.256, 12.492], [1.677, 4.327, 3.029], [13.76, 6.87, 1.693], [5.755, 4.56, 3.92], [8.334, 8.718, 7.29], [9.69, 2.617, 7.303], [0.179, 0.123, 13.657], [9.214, 8.241, 1.754], [3.32, 11.665, 9.517], [12.692, 4.771, 7.436], [2.694, 9.206, 4.769], [5.463, 12.686, 6.429], [13.092, 4.094, 5.204], [1.182, 11.094, 10.332], [7.369, 10.503, 13.533], [9.539, 0.408, 5.848], [11.277, 10.413, 5.74], [5.689, 13.601, 2.875], [6.202, 1.762, 13.619], [13.307, 13.224, 1.214], [6.573, 7.199, 7.756], [6.25, 13.647, 8.446], [12.789, 2.596, 11.321], [3.258, 10.012, 12.649], [2.182, 5.206, 6.613], [4.978, 4.452, 8.851], [7.586, 4.65, 5.384], [6.017, 7.306, 14.08], [12.478, 8.481, 5.346], [2.42, 6.887, 13.908], [9.28, 4.709, 1.984], [9.345, 2.349, 12.847], [4.752, 7.423, 11.105], [4.645, 8.562, 7.828], [7.059, 7.462, 2.055], [7.833, 6.678, 12.745], [10.545, 6.861, 5.159], [11.618, 1.758, 2.659], [2.188, 12.627, 4.049], [11.317, 13.41, 11.635], [4.597, 5.043, 11.042], [7.2, 9.992, 10.044], [3.003, 7.406, 3.242], [12.346, 9.918, 8.909], [3.254, 9.121, 0.641], [1.114, 2.018, 8.499], [8.682, 12.278, 4.827], [0.747, 5.402, 10.342], [12.303, 3.789, 0.439], [12.882, 13.372, 8.41]]}}, "notes_on_the_results": {"why_null": "Values of youngs_modulus_gpa, bulk_modulus_gpa and shear_modulus_gpa that aren't known to be sound are left out."}, "run_times": ["melt and quench on a learned NEP in LAMMPS, and an anneal on PET-MAD-S 1.6, 6 runs (100 atoms): 1,164 to 1,824 s each on 4 vCPUs (AMD EPYC).", "r²SCAN+rVV10 relaxation in our DFT code, 6 runs (100 atoms): 64 to 368 s each on 8 vCPUs (AMD EPYC, Intel Xeon).", "r²SCAN optical spectrum and HSE06 levels in our DFT code, 6 runs (100 atoms): 103 to 138 s each on 16 vCPUs (AMD EPYC)."]}